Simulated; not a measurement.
{"formula": "Co2Sn5", "space_group": "C2/c", "property": "Bader charges", "method": {"name": "r²SCAN, with Bader's analysis of the density", "program": "our DFT code", "known_error": "In our tests on over 100 crystals, our DFT code's and VASP's mean charges of an element differed by 0.01 e in the median, and by about 0.3 e at most, in perchlorates, where our DFT code's match a calculation with all the electrons."}, "notes": ["Sites are numbered by element in the order of the structure's list, and are given only where an element's atoms differ by 0.05 e or more.", "A Bader charge is not an oxidation state: in a salt it's usually smaller, and in an alloy it also counts how the atoms share the space.", "Our own script averages the atoms' charges, and gives any maximum of the density on a bond between two like atoms of a non-metal or metalloid to those atoms.", "Electrons between the atoms, as in an electride, count as an atom's unless the density has a maximum there.", "The values leave out spin–orbit coupling.", "The remaining notes are on the crystal's structure and ground state.", "r²SCAN puts the magnetic metals Cr, Fe and Co too low in energy beside many of their compounds, so one that has been made can seem unstable, most of all where that element is among its competing phases. r²SCAN puts grey tin, the reference for Sn, about 0.1 eV per atom too far below white tin, the metal (against the real difference in Mehl et al., arXiv:2010.07168). So a metal's formation energy can be about 0.1 eV too high for each Sn atom, as our fit to measured intermetallics also finds, with a wide scatter. That changes its energy above the hull only where elemental Sn is a competing phase."], "values": {"mean_charges_e": {"Co": -0.49, "Sn": 0.19}, "charges_of_unlike_sites_e": {"Sn1": 0.24, "Sn2": 0.18, "Sn3": 0.18}, "mean_basin_volumes_Å3": {"Co": 14.9, "Sn": 22.0}}, "structure": {"cell": {"a": 13.711, "b": 6.498, "c": 6.428, "beta": 102.79}, "sites": [["Co", "8f", 0.111, 0.2328, 0.0988], ["Sn", "4e", 0, 0.94, 0.25], ["Sn", "8f", 0.0894, 0.3923, 0.4528], ["Sn", "8f", 0.2124, 0.1087, 0.7913]], "relaxed_in": "r²SCAN", "starting_structure": "a calculated one from the Alexandria database"}, "ground_state": {"method": "r²SCAN", "program": "our DFT code", "energy_above_hull_meV_per_atom": 179, "magnetic_order": "none"}, "run_times": {"this_property": ["Our DFT code, r²SCAN single point with Bader charges (14 atoms, 360 k-points): 31 s on 16 vCPUs (AMD EPYC)."]}}